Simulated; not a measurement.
{"formula": "K2UCl6", "space_group": "P-1", "property": "orbital make-up of the electronic states", "method": {"name": "r²SCAN+U (U = 1 eV on uranium), with Löwdin's projections of the states", "program": "dft", "known_error": "We haven't tested it with a U on an f shell, and without a U another choice of orbitals often changes a share by 10 to 60% of itself, and typically moves a centre by 0.1 eV, or by 0.3 for an early metal's d and 0.7 for a metal's p."}, "notes": ["The DFT code projects the states on free atoms' orbitals, made orthogonal by Löwdin's method, and our own script averages over energy, so counts and shares are approximate.", "A shell's centre is the mean energy of the middle 80% of its filled states, over all its element's atoms, and its marks are the means around their 10% and 90% points. Its count includes its share of the bonds, so a formally empty shell has one too.", "Energies are from the valence-band top, and states are counted down to −12 eV, or −17 for K 3p, U 6d and Cl 3p. A shell may have gaps between its marks, so its centre is a mean and needn't be a level. Weight in a distant band can pull a mark far out, and the centre too.", "The U lowers the filled states of the shell that it acts on and raises the empty ones, so these figures depend on its size.", "In reality the 5f states of U are much changed by spin–orbit coupling and by correlation, which are left out, so their figures are only a rough guide.", "The shares of the highest filled and the lowest empty state are means over any states that are degenerate with them. Those within 0.3 eV can differ, since a flatter band nearby can outweigh that state.", "The rest of the states lies in shells that aren't named, such as most elements' outer s, or in no orbital, as between the atoms. Most metals' empty p shells aren't projected on, so their neighbours' counts and shares take in part of that weight.", "The d shell of U is wide enough to take in part of the neighbours' states, so its weight in the filled states can be too high.", "The remaining notes are on the crystal's structure and ground state.", "The ground state's moments on uranium are the spins alone, without the orbital moments that spin–orbit coupling brings. The real moments on uranium, and their order, may be quite different, or they may vanish.", "In our tests on UO₂, CeO₂ and CeF₃, the gap in r²SCAN+U was about 1 to 3 eV too narrow (against the measured gaps in Chen and Kaltsoyannis, J. Phys. Chem. C 126, 11426, 2022; Lukens et al., Chemical Science, 2023; and Itoh et al., Journal of Luminescence, 2009).", "With spin–orbit coupling a gap in r²SCAN+U is usually too narrow, so it needn't be nearer the real one than the gap without.", "r²SCAN+U can choose the wrong magnetic order, or give one to a crystal that really has none."], "caution": "The crystal's structure or ground state is in some doubt; see the notes after the results.", "values": {"filled_shells": {"K 3p": {"electrons_per_atom": 6.0, "centre_eV": -12.53, "lower_mark_eV": -12.6, "upper_mark_eV": -12.5}, "U 6d": {"electrons_per_atom": 2.1, "centre_eV": null, "lower_mark_eV": null, "upper_mark_eV": -2.7}, "U 5f": {"electrons_per_atom": 2.8, "centre_eV": -0.77, "lower_mark_eV": -2.3, "upper_mark_eV": 0.0}, "Cl 3p": {"electrons_per_atom": 5.4, "centre_eV": -2.37, "lower_mark_eV": -3.4, "upper_mark_eV": -1.6}}, "shares_within_0.3_eV_of_the_valence_band_top_percent": {"U 5f": 85, "Cl 3p": 14, "the rest": 1}, "shares_within_0.3_eV_of_the_conduction_band_bottom_percent": {"U 5f": 86, "Cl 3p": 12, "the rest": 2}, "shares_of_the_highest_filled_state_percent": {"U 5f": 82, "Cl 3p": 17, "the rest": 1}, "shares_of_the_lowest_empty_state_percent": {"U 5f": 87, "Cl 3p": 10, "the rest": 2}, "other_spins_edge_below_the_valence_band_top_eV": 1.49, "other_spins_edge_above_the_conduction_band_bottom_eV": 0.92, "top_and_bottom_have_opposite_spins": false}, "structure": {"cell": {"a": 6.381, "b": 7.552, "c": 7.636, "alpha": 60.4, "beta": 65.81, "gamma": 80.97}, "sites": [["K", "2i", 0.1574, 0.6738, 0.6144], ["U", "1a", 0, 0, 0], ["Cl", "2i", 0.2235, 0.0738, 0.1815], ["Cl", "2i", 0.2289, 0.6789, 0.0012], ["Cl", "2i", 0.2805, 0.2538, 0.5935]], "relaxed_in": "r²SCAN+U (U = 1 eV on uranium)", "starting_structure": "a calculated one, made by putting other elements into a structure from the Materials Project or the Crystallography Open Database and relaxing it with the learned potential PET-OMat"}, "ground_state": {"method": "r²SCAN+U", "program": "dft", "energy_above_hull_meV_per_atom": 9, "magnetic_order": "ferromagnetic", "kind_of_order_is_decided_in_this_method": false}, "notes_on_the_results": {"notes": ["Part of U 6d lies far down, among the s bands, which pull its lower mark down to −14.7 eV, and can pull its centre too, which comes out at −5.25 eV, so neither is given as a value.", "The highest energy at which K 3p holds most of the states is −12.42 eV, and the next band begins 8.75 eV above that.", "The remaining notes are on the crystal's structure and ground state.", "The crystal's relaxation moved far from the starting structure.", "The crystal's relaxation began in space group C2/m with 9 atoms in the primitive cell, and didn't keep that symmetry.", "The crystal lies 9 meV per atom above another structure of this formula, one from Alexandria in space group P2_1/c.", "The magnetic order is undecided, since the lowest states are too close to rank with confidence.", "The electrons with a U may settle in several states, and this is the lowest that a search found in this cell. An order of f orbitals can distort a crystal far more here than it really does."]}, "run_times": {"this_property": ["r²SCAN+U single point with density of states (9 atoms, 80 k-points, 810-point k-mesh for the density of states, spin-polarised): 2.4 min on 16 vCPUs (Intel Xeon)."]}}